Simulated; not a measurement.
{"formula": "Ca2AgAu", "space_group": "Amm2", "property": "electric field gradients and quadrupole couplings", "method": {"name": "r²SCAN", "program": "dft", "known_error": "These runs use's own PAW data, which differ from the ground state's."}, "notes": ["The gradients are for atoms at rest. Vzz is the tensor's principal value of largest size. A coupling is the size of eQVzz/h, for the isotope's tabulated quadrupole moment Q (Stone, IAEA, INDC(NDS)-0833, 2021). A site's number counts its element's sites in the structure's order.", "Spin–orbit coupling is left out, which can move the gradients at and beside Au. In our tests it moved some heavy elements' by next to nothing, and Bi's in Bi₂Se₃ by over half."], "caution": "Some of these results are doubtful; see the notes after them.", "structure": {"cell": {"a": 4.605, "b": 4.038, "c": 11.141}, "sites": [["Ca", "2a", 0, 0, 0], ["Ca", "2b", 0.5, 0, 0.2813], ["Ag", "2a", 0, 0, 0.7159], ["Au", "2b", 0.5, 0, 0.563]], "relaxed_in": "r²SCAN", "starting_structure": "a calculated one from the Open Quantum Materials Database"}, "values": {"sites": {"Ca1": {"Vzz_1e21_V_per_m2": 0.77, "asymmetry": 0.15, "isotope": "43Ca", "quadrupole_coupling_size_MHz": 0.76, "highest_NQR_line_MHz": 0.162}, "Ca2": {"Vzz_1e21_V_per_m2": 0.38, "asymmetry": 0.47, "isotope": "43Ca", "quadrupole_coupling_size_MHz": 0.37, "highest_NQR_line_MHz": 0.078}, "Ag": {"Vzz_1e21_V_per_m2": 5.54, "asymmetry": 0.85}, "Au": {"Vzz_1e21_V_per_m2": 13.5, "asymmetry": 0.49, "Vzz_axis": "along b", "isotope": "197Au", "quadrupole_coupling_size_MHz": 178, "highest_NQR_line_MHz": 92.5}}}, "ground_state": {"method": "r²SCAN", "program": "dft", "energy_above_hull_meV_per_atom": 0, "magnetic_order": "none"}, "notes_on_the_results": {"notes": ["By Löwdin's projections in the DFT code, Au's d orbitals hold 9.72 electrons, and dxy + dx²−y² − (dxz + dyz)/2 − dz² is −0.01, with z along the axis of Vzz. These counts move charge from anions to cations, so they compare only between sites with like neighbours, and to about 0.03 electron. A positive imbalance makes Vzz more positive, but uneven p orbitals, which aren't counted, often outweigh it.", "The gradient at Au is less sure than the known error says. Those of linear gold(I) were 11 to 38% too small, and those of square-planar gold(III) up to 1.9 mm/s off, most of all where the measured one is near zero.", "At Ca1, Ca2 and Ag, a coarser mesh of k-points may change the gradient by up to a quarter, or by 0.04 × 10²¹ V/m² where it is small.", "Where the asymmetry is near 1, Vzz's sign and axis say little."]}, "run_times": {"this_property": ["r²SCAN single point with electric field gradients (4 atoms, 9,600 k-points): 4.2 min on 4 vCPUs (Intel Xeon).", "r²SCAN single point with electric field gradients on a coarser k-mesh as a check (4 atoms, 3,900 k-points): 2.1 min on 4 vCPUs (Intel Xeon).", "r²SCAN single point (4 atoms, 2,112 k-points): 52 s on 4 vCPUs (AMD EPYC).", "Together these used 28 vCPU-minutes."]}}